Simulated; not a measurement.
{"title": "Selective deposition: H₂ [hydrogen] on what Ru(dmpd)₂ [bis(2,4-dimethylpentadienyl)ruthenium] leaves on amorphous SiO₂ with 4.1 OH per nm²", "notation": "A star marks what is bound to the surface. dmpd is 2,4-dimethylpentadienyl. Where an atom is called the face's, it may be the fragment's.", "series": [{"series": "Selective deposition: H₂ [hydrogen] on what Ru(dmpd)₂ [bis(2,4-dimethylpentadienyl)ruthenium] leaves on each surface", "what_changes": "the surface"}, {"series": "Selective deposition: H₂ [hydrogen] on what each precursor leaves on amorphous SiO₂ with 4.1 OH per nm²", "what_changes": "the precursor"}, {"series": "Selective deposition: each co-reactant on what Ru(dmpd)₂ [bis(2,4-dimethylpentadienyl)ruthenium] leaves on amorphous SiO₂ with 4.1 OH per nm²", "what_changes": "the co-reactant"}], "method": {"slab": "The slab was cut from a glass that the learned potential PET-MAD-S 1.6 quenched from the melt, and that r²SCAN+rVV10 relaxed to zero stress. Its lower part is held, and the cut bonds there are capped with H or OH. That potential chose which silanols to condense, and annealed the top, and r²SCAN+rVV10 then chose among several forms. It carries the product of the fastest first reaction that was found, O–H* + Ru(dmpd)₂ → O–Ru(dmpd)* + Hdmpd. For this record DFT relaxed all but the 34 held atoms of the slab's 119 (RuSi₂₉C₇H₂₂O₆₀), in a periodic cell of 12.05 by 12.04 Å at 91° (1.45 nm²) that is 30 Å high.", "dft": "Plane-wave PAW DFT, with a cutoff of 540 eV (around which the plane waves fade out), the Γ point alone, Gaussian smearing of 0.01 eV and a dipole correction. Each gas is one molecule in a box, at the same cutoff. Structures were converged on r²SCAN+rVV10's own forces, to 0.03 eV/Å unless a doubt says otherwise, by our optimiser, in which a learned potential only chooses the next point. Each energy is then a single point with a search for lower electronic states, magnetic ones included. The values in HSE06-D3(BJ), optB88-vdW, rev-vdW-DF2 and ωB97M-V are such single points on r²SCAN+rVV10's structures, and not those methods' own minima or saddles.", "search_for_poses": "The bound state is the lowest unreacted one that the searches for reactions met, so only places near the reacting sites were tried.", "search_for_reactions": "The sorts of reaction were chosen by rule, from the molecule's groups and the face's sites. Each was searched with the potential PET-MAD (PET-MAD-S 1.6, learned from r²SCAN without spin), with D3(BJ) added, from many docked starts at a few sites of each kind, by climbing from half-made bonds and by driving them. A second search with a learned potential proposed further paths. DFT followed the likeliest paths of the likeliest sorts, going by their tops and by how firmly their products are held. A product is its own path's, and a lower one may lie at another site. A saddle has a negative curvature in DFT, and was followed down on both sides. No barrier was searched for between the gas, the bound state and a path's own start. A lower path, or another reaction altogether, may exist.", "warnings": "The optimiser's points go through the program's interface for dynamics, which can warn of a trajectory's energy whenever the search jumps to an unrelated structure. A real change of electronic state at a given structure shows against its single point, and is then listed as a doubt.", "states": "All of these are r²SCAN+rVV10's, unless a key names another method. An atom's number is its place in the cell, and a bonded neighbour is any atom within about 1.3 times the sum of the covalent radii, which at a saddle can be a mere contact. Energies count from the surface before the step, with any arriving gas far away. An imaginary wavenumber is from DFT's curvature along a direction that the optimiser's model gave, so its size is a lower limit. Atoms' moments are Hirshfeld's. A slab's gap and edges are those of the whole thin slab at its k-points, surface states and underside included, so they aren't the material's own. Where a molecule has no bound empty level, its LUMO is a state of its box. The dipole is the whole cell's, and is positive where its positive end is on top. Lists of vibrations hold the other atoms still, and so can give a smaller imaginary one. Positions are those of the molecule and the atoms that hold it, with the vacuum along +z."}, "known_errors": ["This method's transition states missed our check against measurements: r²SCAN+rVV10 put 18 of 19, mostly of small molecules on silicon and metals, lower against the gas than experiments do, and was off by 0.38 eV on average (76% of their mean size, or 3.7 decades in a rate at 250 °C), and rev-vdW-DF2 by 0.30 eV (59%). A second check judged r²SCAN+rVV10's mean errors by pass marks that we fixed beforehand. Its measurements are mostly of small molecules, and its desorptions mostly of weakly bound ones, near 200 K. The 55 free-energy barriers to desorption from metals were 22% off, mostly too high, which passes, but is no better than guessing one value for all (rev-vdW-DF2 was 30% off, mostly too low, and misses). Without Au and Ag r²SCAN+rVV10's error is 32%, which would miss. The 31 on bare oxides and graphite were 18% off, which passes (rev-vdW-DF2 was 29% off, and misses). The 20 prefactors of desorption were 1.5 decades off, mostly too high, which only just passes, but is no better than guessing one value for all. The 16 free-energy barriers to a first reaction on metals were 26% off, mostly too low, which misses (rev-vdW-DF2 was 26% off, mostly too low, and misses). The 14 free-energy barriers to a layer's decomposition on metals were 51% off, mostly too high, which misses, and is no better than guessing one value for all (rev-vdW-DF2 was 50% off, and misses). The worst was four times too high, in a perfect layer that left its fragments no free site, and 3 more layers gave no value. The 10 chances that a precursor reacts at a collision were 4.2 decades off, too high in 8, which misses, and is no better than guessing one value for all (rev-vdW-DF2 was 4.0 decades off, too high in 8, and misses). About half of those references are our estimates from the dose that saturates a face, whereas the calculation is for its best site. The 12 chances that H₂ or CH₄ reacts at a collision with a metal were 1.6 decades off, too high in 12, which passes (rev-vdW-DF2 was 1.0 decades off, too high in 10, and passes). The 43 full layers' densities were 27% off, which misses. On metals the outcome was right for 42 of 43 molecules that react on heating, and 18 of 27 that leave whole, which misses. Another 5 of its slowest cases hadn't ended. No rate was checked for a precursor of Mo, Ru or Hf, on a native oxide, or for any precursor on a layer.", "In r²SCAN+rVV10, 39 bound states moved by 0.02 eV on average (1% of the binding), and by 0.2 eV at most. The tops of 34 fastest reactions moved by 0.11 eV (11% of the barrier): four were lower by 0.1 to 0.5 eV, and three were higher, the worst by 0.8 and 1.2 eV. Once a slower reaction's top fell by 0.5 eV, which made it the fastest. Both searches share their potentials and their rules for sites, so they can miss the same path.", "Outside the rates, energies are electronic ones, extrapolated to no smearing, with no zero-point, thermal or entropy terms and no spin–orbit coupling. They hold for this slab and coverage, and the slab's size wasn't varied for this case.", "The face is one ideal slab, without steps, defects or impurities other than any that its description names, and it carries one such molecule in each cell.", "These are calculated steps on ideal slabs, and no forecast of whether or where a film grows, even where the methods agree. A rule that we built on such steps called 22 of 50 published cases of selective deposition rightly (44%), where always saying “no selectivity” gets 25.", "The SiO₂ slab isn't in its lowest form. The values here count from the slab as it was prepared, unless they say otherwise."], "binding": {"value": {"quantity": "adsorption energy, which is negative where it binds. With its sign turned it's the barrier to desorption, if none lies in the way of adsorption", "eV": {"r²SCAN+rVV10": -0.6, "HSE06-D3(BJ)": -0.58, "optB88-vdW": -0.49, "rev-vdW-DF2": -0.51, "ωB97M-V": -0.62}, "agreement": "The slab's 5 methods with dispersion agree on the sign, and span 0.13 eV, or 22% of r²SCAN+rVV10's value."}, "held_by": "2 bonds between its H and the face's Ru", "shortest_distances_Å": {"its H to the face's Ru": 1.74}, "its_most_stretched_bond": "H–H, by 15%", "states": {"the surface alone": {"bonded_neighbours_Å": {"Ru101": "O92 1.95, C108 2.05, C102 2.06, C106 2.12, C103 2.17, C105 2.21"}, "bader_charges_e": {"Ru101": 0.81}, "gap_eV": {"r²SCAN+rVV10": 2.21, "HSE06-D3(BJ)": 3.56}, "band_edges_from_the_vacuum_eV": {"r²SCAN+rVV10": {"highest_filled": -5.02, "lowest_empty": -2.81}, "HSE06-D3(BJ)": {"highest_filled": -5.83, "lowest_empty": -2.27}}, "dipole_e_Å": -0.25}, "the free molecule": {"bonded_neighbours_Å": {"H120": "H121 0.74", "H121": "H120 0.74"}, "bader_charges_e": {"H120": 0.0, "H121": 0.0}, "homo_lumo_gap_eV": {"r²SCAN+rVV10": 10.91, "HSE06-D3(BJ)": 11.49}}, "the bound molecule": {"bonded_neighbours_Å": {"Ru101": "H120 1.74, H121 1.76, O92 1.97, C102 2.11, C108 2.15, C106 2.16, C103 2.19, C105 2.19", "H120": "H121 0.86, Ru101 1.74", "H121": "H120 0.86, Ru101 1.76"}, "bader_charges_e": {"Ru101": 0.84, "H120": -0.02, "H121": -0.03, "sum over the atoms from the gas": -0.04}, "gap_eV": {"r²SCAN+rVV10": 2.23, "HSE06-D3(BJ)": 3.55}, "dipole_e_Å": -0.23}}, "vibrations": {"method": "r²SCAN+rVV10, harmonic, with imaginary wavenumbers written as negative", "moving_atoms": "H2", "zero_point_energy_less_the_reactants_eV": 0.17, "wavenumbers_per_cm": [2884, 1688, 1033, 627, 510, 350]}, "positions_Å": "Ru101 12.78 2.11 16.23; H120 12.59 3.02 14.76; H121 13.10 2.38 14.53"}, "reactions": [{"sort": "transfer of its hydrogen to the fragment's dmpd", "equation": "Ru(dmpd)* + H₂ → RuH* + Hdmpd", "reacting_bonds": {"where_the_path's_search_began": "at the grafted Ru, with the molecule's hydrogen going straight to the dmpd", "bonds_to_form": ["H121–C102", "Ru101–H120"], "bonds_to_break": ["H120–H121"], "bonds_free_to_break_or_stay": ["Ru101–C102", "Ru101–C103", "Ru101–C105", "Ru101–C106", "Ru101–C108"]}, "outcome": "One saddle was found on the path.", "values": [{"quantity": "barrier, from the bound molecule to the highest saddle", "eV": {"r²SCAN+rVV10": 0.36, "HSE06-D3(BJ)": 0.39, "optB88-vdW": 0.42, "rev-vdW-DF2": 0.4, "ωB97M-V": 0.42}, "agreement": "The slab's 5 methods with dispersion span 0.06 eV, or 17% of r²SCAN+rVV10's value."}, {"quantity": "energy of the highest saddle, from the reactants apart", "eV": {"r²SCAN+rVV10": -0.25, "HSE06-D3(BJ)": -0.18, "optB88-vdW": -0.07, "rev-vdW-DF2": -0.12, "ωB97M-V": -0.2}, "agreement": "The slab's 5 methods with dispersion agree on the sign, and span 0.18 eV, or 72% of r²SCAN+rVV10's value."}, {"quantity": "reaction energy with all the products on the surface, from the reactants apart", "eV": {"r²SCAN+rVV10": -0.39, "HSE06-D3(BJ)": -0.37, "optB88-vdW": -0.21, "rev-vdW-DF2": -0.23, "ωB97M-V": -0.4}, "agreement": "The slab's 5 methods with dispersion agree on the sign, and span 0.19 eV, or 49% of r²SCAN+rVV10's value."}, {"quantity": "reaction energy with the by-product in the gas, from the reactants apart", "eV": {"r²SCAN+rVV10": 2.47, "HSE06-D3(BJ)": 2.21, "optB88-vdW": 2.83, "rev-vdW-DF2": 2.83, "ωB97M-V": 2.01}, "agreement": "The slab's 5 methods with dispersion agree on the sign, and span 0.82 eV, or 33% of r²SCAN+rVV10's value."}, {"quantity": "desorption energy of the by-product, which includes the surface's relaxation afterwards, with no barrier searched for", "eV": {"r²SCAN+rVV10": 2.86, "HSE06-D3(BJ)": 2.59, "optB88-vdW": 3.05, "rev-vdW-DF2": 3.07, "ωB97M-V": 2.41}, "agreement": "The slab's 5 methods with dispersion agree on the sign, and span 0.66 eV, or 23% of r²SCAN+rVV10's value."}], "states": [{"state": "the path's start", "is": "a minimum", "energy_eV": -0.4, "lengths_Å": {"H121–C102": 2.42, "Ru101–H120": 1.72, "H120–H121": 0.91, "Ru101–C102": 2.16, "Ru101–C103": 2.11, "Ru101–C105": 2.19, "Ru101–C106": 2.17, "Ru101–C108": 2.06}, "other_bonds_since_the_reactants": "Ru101–H121 formed"}, {"state": "the saddle", "is": "a saddle", "energy_eV": -0.25, "lengths_Å": {"H121–C102": 1.7, "Ru101–H120": 1.62, "H120–H121": 1.56, "Ru101–C102": 2.19, "Ru101–C103": 2.11, "Ru101–C105": 2.28, "Ru101–C106": 2.26, "Ru101–C108": 2.05}, "angles_deg": {"H120–H121–C102": 131, "Ru101–C102–H121": 45, "H121–H120–Ru101": 59, "C102–Ru101–H120": 101, "C103–Ru101–H120": 128, "C105–Ru101–H120": 166, "C106–Ru101–H120": 156, "C108–Ru101–H120": 119}, "imaginary_wavenumber_per_cm": 539, "bonded_neighbours_Å": {"Ru101": "H121 1.57, H120 1.62, O92 2.02, C108 2.05, C103 2.11, C102 2.19, C106 2.26, C105 2.28", "C102": "H110 1.08, H109 1.08, C103 1.42, Ru101 2.19", "C103": "C102 1.42, C105 1.45, C104 1.50, Ru101 2.11", "C105": "H114 1.09, C106 1.40, C103 1.45, Ru101 2.28", "C106": "C105 1.40, C108 1.46, C107 1.50, Ru101 2.26", "C108": "H118 1.09, H119 1.09, C106 1.46, Ru101 2.05", "H120": "Ru101 1.62", "H121": "Ru101 1.57"}, "bader_charges_e": {"Ru101": 0.86, "C102": -0.09, "C103": -0.09, "C105": -0.1, "C106": -0.05, "C108": -0.07, "H120": -0.19, "H121": 0.04}, "gap_eV": {"r²SCAN+rVV10": 2.46, "HSE06-D3(BJ)": 3.8}, "dipole_e_Å": 0.04}, {"state": "the path's end", "is": "a minimum", "energy_eV": -0.39, "lengths_Å": {"H121–C102": 1.22, "Ru101–H120": 1.62, "H120–H121": 1.95, "Ru101–C102": 2.26, "Ru101–C103": 2.07, "Ru101–C105": 2.29, "Ru101–C106": 2.27, "Ru101–C108": 2.04}, "bonded_neighbours_Å": {"Ru101": "H120 1.62, H121 1.74, O92 1.98, C108 2.04, C103 2.07, C102 2.26, C106 2.27, C105 2.29", "C102": "H109 1.09, H110 1.09, H121 1.22, C103 1.47, Ru101 2.26", "C103": "C105 1.44, C102 1.47, C104 1.50, Ru101 2.07", "C105": "H114 1.09, C106 1.39, C103 1.44, Ru101 2.29", "C106": "C105 1.39, C108 1.46, C107 1.50, Ru101 2.27", "C108": "H118 1.09, H119 1.09, C106 1.46, Ru101 2.04", "H120": "Ru101 1.62", "H121": "C102 1.22, Ru101 1.74"}, "bader_charges_e": {"Ru101": 0.88, "C102": -0.06, "C103": -0.09, "C105": -0.08, "C106": -0.05, "C108": -0.09, "H120": -0.25, "H121": 0.03}, "gap_eV": {"r²SCAN+rVV10": 2.55, "HSE06-D3(BJ)": 3.85}, "dipole_e_Å": 0.02, "other_bonds_since_the_reactants": "Ru101–H121 formed"}, {"state": "the surface after the step", "is": "a minimum", "lengths_Å": {"Ru101–H120": 1.56}, "bonded_neighbours_Å": {"Ru101": "H120 1.56, O92 1.99, O99 2.18", "H120": "Ru101 1.56"}, "bader_charges_e": {"Ru101": 0.76, "H120": -0.15}, "moments_muB": {"cell": 2.0, "Ru101": 1.86}, "gap_eV": {"r²SCAN+rVV10": 1.31, "HSE06-D3(BJ)": 2.84}, "band_edges_from_the_vacuum_eV": {"r²SCAN+rVV10": {"highest_filled": -4.36, "lowest_empty": -3.06}, "HSE06-D3(BJ)": {"highest_filled": -5.25, "lowest_empty": -2.41}}, "dipole_e_Å": -0.32, "other_bonds_since_the_reactants": "O99–Ru101 formed"}, {"state": "the leaving gas", "is": "a molecule of C₇H₁₂", "lengths_Å": {"H121–C102": 1.09}, "bonded_neighbours_Å": {"C102": "H121 1.09, H109 1.09, H110 1.09, C103 1.50", "C103": "C105 1.34, C104 1.50, C102 1.50", "C105": "H114 1.09, C103 1.34, C106 1.46", "C106": "C108 1.34, C105 1.46, C107 1.50", "C108": "H119 1.08, H118 1.08, C106 1.34", "H121": "C102 1.09"}, "bader_charges_e": {"C102": 0.04, "C103": -0.01, "C105": -0.04, "C106": -0.01, "C108": -0.05, "H121": -0.01}, "homo_lumo_gap_eV": {"r²SCAN+rVV10": 4.32, "HSE06-D3(BJ)": 5.13}}], "vibrations_at_its_top": {"method": "r²SCAN+rVV10, harmonic, with imaginary wavenumbers written as negative", "moving_atoms": "C7H13", "zero_point_energy_less_the_reactants_eV": 0.12, "wavenumbers_per_cm": [3187, 3147, 3137, 3123, 3118, 3102, 3079, 3075, 3072, 3007, 3005, 2206, 2029, 1536, 1512, 1492, 1481, 1478, 1471, 1459, 1400, 1389, 1384, 1378, 1300, 1204, 1089, 1079, 1054, 1044, 1032, 1024, 1009, 986, 938, 936, 877, 862, 821, 782, 631, 600, 576, 554, 538, 470, 435, 428, 379, 320, 301, 219, 178, 174, 157, 147, 77, 67, 37, -541]}, "positions_Å": {"the saddle": "Ru101 13.09 0.93 16.32; C102 15.19 1.07 16.94; C103 14.64 2.33 16.57; C104 15.21 3.10 15.41; C105 13.54 2.93 17.30; C106 12.63 2.25 18.09; C107 11.31 2.89 18.41; C108 12.78 0.82 18.34; H109 15.98 0.70 16.29; H110 15.31 0.80 17.98; H111 15.68 2.42 14.69; H112 15.99 3.78 15.77; H113 14.46 3.69 14.90; H114 13.24 3.92 16.97; H115 11.09 2.81 19.47; H116 10.53 2.37 17.85; H117 11.30 3.94 18.12; H118 13.63 0.45 18.90; H119 11.85 0.32 18.62; H120 13.11 -0.44 15.46; H121 14.12 -0.21 16.63", "the surface after the step": "O92 11.28 1.15 15.78; O99 11.07 5.26 15.86; Ru101 11.50 3.13 15.81; H120 12.76 3.44 14.94"}}, {"sort": "scission of its H–H bond across the fragment's bond to the face", "equation": "Ru(dmpd)* + H₂ → RuH(dmpd)* + H*, with that H on an atom that held the fragment", "reacting_bonds": {"where_the_path's_search_began": "with its hydrogen going to an O atom bonded to one Ru and one Si", "bonds_to_form": ["H121–O92", "Ru101–H120"], "bonds_to_break": ["H120–H121"], "bonds_free_to_break_or_stay": ["Ru101–O92"]}, "outcome": "One saddle was found on the path.", "values": [{"quantity": "barrier, from the bound molecule to the highest saddle", "eV": {"r²SCAN+rVV10": 0.74, "HSE06-D3(BJ)": 0.79, "optB88-vdW": 0.95, "rev-vdW-DF2": 0.84, "ωB97M-V": 0.74}, "agreement": "The slab's 5 methods with dispersion span 0.21 eV, or 28% of r²SCAN+rVV10's value."}, {"quantity": "energy of the highest saddle, from the reactants apart", "eV": {"r²SCAN+rVV10": 0.13, "HSE06-D3(BJ)": 0.22, "optB88-vdW": 0.46, "rev-vdW-DF2": 0.33, "ωB97M-V": 0.13}, "agreement": "The slab's 5 methods with dispersion agree on the sign, and span 0.33 eV, or 254% of r²SCAN+rVV10's value."}, {"quantity": "reaction energy with all the products on the surface, from the reactants apart", "eV": {"r²SCAN+rVV10": -0.13, "HSE06-D3(BJ)": -0.09, "optB88-vdW": 0.19, "rev-vdW-DF2": 0.08, "ωB97M-V": -0.25}, "agreement": "The slab's 5 methods with dispersion disagree on the sign, and span 0.44 eV, or 338% of r²SCAN+rVV10's value."}], "states": [{"state": "the saddle", "is": "a saddle", "energy_eV": 0.13, "lengths_Å": {"H121–O92": 1.27, "Ru101–H120": 1.76, "H120–H121": 1.03, "Ru101–O92": 2.38}, "angles_deg": {"H120–H121–O92": 163, "Ru101–O92–H121": 52, "H121–H120–Ru101": 80, "O92–Ru101–H120": 65}, "imaginary_wavenumber_per_cm": 866, "bonded_neighbours_Å": {"O92": "Si71 1.59, Ru101 2.38", "Ru101": "H120 1.76, H121 1.87, C108 2.09, C102 2.09, C106 2.10, C103 2.14, C105 2.18, O97 2.33, O92 2.38", "H120": "Ru101 1.76", "H121": "Ru101 1.87"}, "bader_charges_e": {"O92": -1.46, "Ru101": 0.81, "H120": -0.33, "H121": 0.39, "sum over the atoms from the gas": 0.07}, "gap_eV": {"r²SCAN+rVV10": 2.8, "HSE06-D3(BJ)": 3.89}, "dipole_e_Å": -0.43, "other_bonds_since_the_reactants": "O97–Ru101 formed"}, {"state": "the path's end", "is": "a minimum", "energy_eV": -0.13, "lengths_Å": {"H121–O92": 0.99, "Ru101–H120": 1.68, "H120–H121": 1.76, "Ru101–O92": 3.19}, "bonded_neighbours_Å": {"O92": "H121 0.99, Si71 1.60", "Ru101": "H120 1.68, C102 2.05, C106 2.11, C108 2.11, C103 2.16, C105 2.22, O97 2.26", "H120": "Ru101 1.68", "H121": "O92 0.99"}, "bader_charges_e": {"O92": -1.48, "Ru101": 0.7, "H120": -0.39, "H121": 0.61, "sum over the atoms from the gas": 0.22}, "gap_eV": {"r²SCAN+rVV10": 2.44, "HSE06-D3(BJ)": 3.51}, "dipole_e_Å": -0.67, "other_bonds_since_the_reactants": "O97–Ru101 formed"}]}], "rates": {"about": "Rates are by transition-state theory, from each named method's energies on r²SCAN+rVV10's structures, with a value for each temperature. The spread is the range of the methods' logarithms. rev-vdW-DF2 and optB88-vdW are close kin, so their agreement shows little. Gases are ideal, with their translation, rigid rotation, symmetry number and spin. Calculated vibrations are r²SCAN+rVV10's harmonic ones, of the whole molecule and of the surface's light atoms that it engages. A small imaginary one counts as real, and any under 50 cm⁻¹ is raised to that. Every site is taken to cover 0.2 nm², to match the calculated one, to ignore its neighbours and to trap each molecule that strikes it while it's empty. Desorption follows from that by detailed balance. “At once” marks a constant over kT/h, about 10¹³ s⁻¹, where this theory fails and no spread is given. A reaction's rate is how fast an unreacted site is converted for good, if that were its only reaction. A product can fall back until its by-product leaves, or until a further step uses it up, which is assumed to take a second. Only the time that a site spends unreacted is counted, so a rate can exceed that step's. The rate includes the wait for a molecule, so it can't exceed the collisions, and methods that all reach that limit may still differ on the barrier. Tunnelling, other conformers and a weakly bound molecule's free gliding are left out, so the spread isn't the whole error. These are single steps on an ideal face, and not rates of growth.", "celsius": [150, 250, 350, 450], "gas_pressure_Pa": 10, "log10_collisions_with_a_site_per_second": [5.3, 5.2, 5.2, 5.1], "the_whole_molecule": {"vibrations": "calculated", "entropy_of_adsorption_J_per_mol_K_at_250_C_and_1_bar": -124, "desorption": {"log10_prefactor_per_second_at_250_C": 15.5, "arrhenius_activation_energy_eV_at_250_C": {"r²SCAN+rVV10": 0.5, "rev-vdW-DF2": 0.41, "optB88-vdW": 0.39, "HSE06-D3(BJ)": 0.47, "ωB97M-V": 0.51}, "log10_rate_constant_per_second": {"r²SCAN+rVV10": [9.6, 10.7, 11.5, 12.0], "rev-vdW-DF2": [10.6, 11.5, 12.2, 12.6], "optB88-vdW": [10.8, 11.7, 12.3, 12.8], "HSE06-D3(BJ)": [9.9, 10.9, 11.7, 12.2], "ωB97M-V": [9.4, 10.6, 11.4, 11.9], "spread": [1.4, 1.1, 0.9, 0.9]}}, "log10_share_of_sites_taken_if_it_did_not_react": {"r²SCAN+rVV10": [-4.3, -5.5, -6.3, -6.9], "rev-vdW-DF2": [-5.4, -6.3, -7.0, -7.5], "optB88-vdW": [-5.6, -6.5, -7.2, -7.6], "HSE06-D3(BJ)": [-4.6, -5.7, -6.5, -7.0], "ωB97M-V": [-4.1, -5.4, -6.2, -6.8], "spread": [1.5, 1.1, 1.0, 0.8]}}, "reactions": [{"equation": "Ru(dmpd)* + H₂ → RuH* + Hdmpd", "note": "By r²SCAN+rVV10 at 150 °C its product mostly falls back, so its rate rests on the assumed further step, and would be higher if that is quicker.", "vibrations": "calculated", "over_its_transition_state_from_the_bound_molecule": {"log10_prefactor_per_second_at_250_C": 13.2, "arrhenius_activation_energy_eV_at_250_C": {"r²SCAN+rVV10": 0.33, "rev-vdW-DF2": 0.37, "optB88-vdW": 0.4, "HSE06-D3(BJ)": 0.37, "ωB97M-V": 0.39}, "log10_rate_constant_per_second": {"r²SCAN+rVV10": [9.2, 10.0, 10.5, 10.9], "rev-vdW-DF2": [8.8, 9.6, 10.2, 10.6], "optB88-vdW": [8.5, 9.4, 10.0, 10.5], "HSE06-D3(BJ)": [8.8, 9.6, 10.2, 10.6], "ωB97M-V": [8.5, 9.4, 10.0, 10.5], "spread": [0.7, 0.6, 0.5, 0.4]}}, "log10_reverse_rate_constant_per_second": {"r²SCAN+rVV10": [12.1, 12.3, 12.5, 12.6], "rev-vdW-DF2": [12.5, 12.7, 12.8, 12.9], "optB88-vdW": [12.2, 12.4, 12.6, 12.7], "HSE06-D3(BJ)": [11.6, 11.9, 12.2, 12.4], "ωB97M-V": [11.5, 11.9, 12.1, 12.3], "spread": [1.0, 0.8, 0.7, 0.6]}, "desorption_of_its_by_product": {"log10_prefactor_per_second_at_250_C": 20.7, "arrhenius_activation_energy_eV_at_250_C": {"r²SCAN+rVV10": 2.79, "rev-vdW-DF2": 3.0, "optB88-vdW": 2.98, "HSE06-D3(BJ)": 2.52, "ωB97M-V": 2.34}, "log10_rate_constant_per_second": {"r²SCAN+rVV10": [-12.6, -6.2, -1.9, 1.1], "rev-vdW-DF2": [-15.0, -8.2, -3.6, -0.3], "optB88-vdW": [-14.8, -8.0, -3.4, -0.1], "HSE06-D3(BJ)": [-9.3, -3.6, 0.3, 3.1], "ωB97M-V": [-7.2, -1.9, 1.7, 4.3], "spread": [7.8, 6.3, 5.3, 4.6]}}, "log10_rate_of_first_reaching_its_product_per_site_per_second": {"r²SCAN+rVV10": [4.8, 4.4, 4.2, 4.0], "rev-vdW-DF2": [3.4, 3.3, 3.2, 3.1], "optB88-vdW": [2.9, 2.9, 2.8, 2.8], "HSE06-D3(BJ)": [4.2, 3.9, 3.7, 3.6], "ωB97M-V": [4.3, 4.0, 3.8, 3.7], "spread": [1.9, 1.5, 1.4, 1.2]}, "log10_rate_per_site_per_second_if_it_were_the_only_reaction": {"r²SCAN+rVV10": [-7.2, -7.8, -8.3, -7.5], "rev-vdW-DF2": [-9.1, -9.4, -9.6, -9.6], "optB88-vdW": [-9.3, -9.6, -9.8, -9.7], "HSE06-D3(BJ)": [-7.4, -8.0, -8.0, -5.7], "ωB97M-V": [-7.1, -7.8, -6.5, -4.3], "spread": [2.2, 1.8, 3.3, 5.4]}}, {"equation": "Ru(dmpd)* + H₂ → RuH(dmpd)* + H*, with that H on an atom that held the fragment", "note": "By r²SCAN+rVV10 at 150 °C its product mostly falls back, so its rate rests on the assumed further step, and would be higher if that is quicker.", "vibrations": "calculated", "over_its_transition_state_from_the_bound_molecule": {"log10_prefactor_per_second_at_250_C": 12.9, "log10_rate_constant_per_second": {"r²SCAN+rVV10": [4.9, 6.4, 7.4, 8.2], "rev-vdW-DF2": [3.6, 5.4, 6.6, 7.5], "optB88-vdW": [2.3, 4.3, 5.7, 6.7], "HSE06-D3(BJ)": [4.2, 5.8, 7.0, 7.8], "ωB97M-V": [4.8, 6.3, 7.4, 8.1], "spread": [2.6, 2.1, 1.7, 1.5]}}, "log10_rate_per_site_per_second_if_it_were_the_only_reaction": {"r²SCAN+rVV10": [-10.4, -10.5, -10.5, -10.5], "rev-vdW-DF2": [-12.9, -12.4, -12.1, -11.9], "optB88-vdW": [-14.2, -13.5, -13.0, -12.7], "HSE06-D3(BJ)": [-10.8, -10.8, -10.7, -10.7], "ωB97M-V": [-9.0, -9.3, -9.5, -9.6], "spread": [5.2, 4.2, 3.5, 3.1]}}]}, "run_times": ["r²SCAN+rVV10 relaxation, with the learned potential PET-MAD choosing the steps, 12 runs (102 to 121 atoms): 65 to 860 s each on 16 vCPUs (AMD EPYC, Intel Xeon).", "r²SCAN+rVV10 single point, with a search for lower electronic states, 21 runs (102 to 121 atoms): 89 to 477 s each on 16 vCPUs (AMD EPYC, Intel Xeon).", "r²SCAN+rVV10 relaxation of a molecule in the DFT code, with the learned potential PET-MAD choosing the steps, 2 runs (2 to 19 atoms): 13 to 49 s each on 8 vCPUs (AMD EPYC, Intel Xeon).", "r²SCAN+rVV10 single point of a molecule in the DFT code, with a search for lower electronic states, 2 runs (2 to 19 atoms): 18 to 95 s each on 8 vCPUs (AMD EPYC, Intel Xeon).", "search for the step's paths with the learned potential PET-MAD and D3(BJ), 2 runs (121 atoms): 4,088 to 6,292 s each on 16 vCPUs (Intel Xeon).", "first guesses at the step's saddles with the learned potential PET-MAD and D3(BJ), 2 runs (121 atoms): 319 to 369 s each on 16 vCPUs (Intel Xeon).", "searches for saddles and their ends with a learned potential, and not DFT, 6 runs (121 atoms): 12 to 402 s each on one shared H100.", "turning groups about their bonds, with no energies, 2 runs: 2 to 3 s each on 4 vCPUs (AMD EPYC, Intel Xeon).", "checks of the proposed structures with the learned potential PET-MAD and D3(BJ), 2 runs (121 atoms): 488 to 547 s each on 8 vCPUs (Intel Xeon).", "r²SCAN+rVV10 search for saddles and their ends in the DFT code, with the learned potential PET-MAD choosing the steps, 3 runs (121 atoms): 906 to 3,284 s each on 32 vCPUs (AMD EPYC, Intel Xeon).", "anneals by molecular dynamics, and relaxations with a learned potential, and not DFT, 3 runs (102 to 121 atoms): 39 to 67 s each on one shared H100.", "rev-vdW-DF2 single point of a molecule in the DFT code, with a search for lower electronic states, 2 runs (2 to 19 atoms): 10 to 29 s each on 8 vCPUs (AMD EPYC).", "optB88-vdW single point of a molecule in the DFT code, with a search for lower electronic states, 2 runs (2 to 19 atoms): 10 to 30 s each on 8 vCPUs (AMD EPYC).", "HSE06-D3(BJ) single point of a molecule in the DFT code, with a search for lower electronic states (2 atoms): 9 s on 8 vCPUs (AMD EPYC).", "ωB97M-V single point of a molecule in the DFT code, with a search for lower electronic states (2 atoms): 25 s on 8 vCPUs (AMD EPYC).", "rev-vdW-DF2 single point, with a search for lower electronic states (119 atoms): 151 s on 16 vCPUs (Intel Xeon).", "optB88-vdW single point, with a search for lower electronic states (119 atoms): 38 s on 16 vCPUs (AMD EPYC).", "HSE06-D3(BJ) single point, with a search for lower electronic states (119 atoms): 264 s on 16 vCPUs (AMD EPYC).", "ωB97M-V single point, with a search for lower electronic states (119 atoms): 1,251 s on 16 vCPUs (AMD EPYC).", "rev-vdW-DF2 single points on 3 structures in the DFT code, with a search for lower electronic states, 2 runs (121 atoms): 154 to 162 s each on 16 vCPUs (AMD EPYC).", "optB88-vdW single points on 3 structures in the DFT code, with a search for lower electronic states, 2 runs (121 atoms): 161 to 296 s each on 16 vCPUs (AMD EPYC, Intel Xeon).", "HSE06-D3(BJ) single points on 3 structures in the DFT code, with a search for lower electronic states, 2 runs (121 atoms): 689 to 898 s each on 16 vCPUs (AMD EPYC, Intel Xeon).", "a run of the DFT code that needed more memory (121 atoms): 1,674 s on 16 vCPUs (AMD EPYC).", "ωB97M-V single points on 3 structures in the DFT code, with a search for lower electronic states (121 atoms): 3,768 s on 32 vCPUs (Intel Xeon).", "HSE06-D3(BJ) single point of a molecule in the DFT code, with a search for lower electronic states (19 atoms): 36 s on 16 vCPUs (Intel Xeon).", "ωB97M-V single point of a molecule in the DFT code, with a search for lower electronic states (19 atoms): 95 s on 16 vCPUs (Intel Xeon).", "rev-vdW-DF2 single points on 4 structures in the DFT code, with a search for lower electronic states (121 atoms): 608 s on 16 vCPUs (Intel Xeon).", "optB88-vdW single points on 4 structures in the DFT code, with a search for lower electronic states (121 atoms): 184 s on 16 vCPUs (AMD EPYC).", "HSE06-D3(BJ) single points on 4 structures in the DFT code, with a search for lower electronic states (121 atoms): 1,549 s on 16 vCPUs (Intel Xeon).", "ωB97M-V single points on 4 structures in the DFT code, with a search for lower electronic states (121 atoms): 12,377 s on 16 vCPUs (Intel Xeon).", "ωB97M-V single points on 3 structures in the DFT code, with a search for lower electronic states (121 atoms): 6,631 s on 16 vCPUs (Intel Xeon).", "r²SCAN+rVV10 force constants by finite differences in the DFT code, 11 runs (102 to 121 atoms): 109 to 1,300 s each on 16 vCPUs (AMD EPYC, Intel Xeon).", "r²SCAN+rVV10 force constants by finite differences in the DFT code, 2 runs (2 to 19 atoms): 25 to 958 s each on 8 vCPUs (AMD EPYC, Intel Xeon)."]}